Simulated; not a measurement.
{"formula": "NdP3O9", "space_group": "C222_1", "property": "relaxed structure and formation energy", "method": {"name": "r²SCAN", "program": "our DFT code", "known_error": "On compounds of trivalent lanthanides with 4f in the core in our tests, it missed measured volumes by 1.5% and five formation enthalpies by 0.1 eV per atom on average. Its competing phases and elements may have used any of our builds. Put on one zero, their energies agreed within 0.13 meV per atom in nine of ten, but about one magnetic run in fifty ended in another state."}, "notes": ["A learned potential took the relaxation's first steps, and DFT finished it. No distortion of lower symmetry was looked for, except any that an order of spins or orbitals brings, so the crystal may be unstable against one.", "The hull is built from a list of measured and predicted phases of these elements, in the same method. Most of those were relaxed by a learned potential and then loosely by DFT, which in a few left the potential's cell as it was.", "A label such as P1 counts that element's sites, in the structure's order.", "The formation energy is relative to double hcp Nd, black P (measured enthalpies usually start from red P or else from white P, which lies higher) and O₂ molecules.", "Nd is calculated as trivalent, with its 4f electrons held in the core, so their moment and levels are left out. Its PAW file is pslibrary's, regenerated with an added f projector that was set by agreement with VASP.", "Holding 4f in the core leaves false steps in formation energy from one lanthanide to the next. In our tests against measurement, and relative to La₂O₃, the sesquioxides in plain r²SCAN are bound too weakly by 0.4 eV for each Pr, 0.25 for Nd and 0.1 for Sm, and too strongly by up to 0.1 for Tb to Er and 0.2 for Tm. Gd's and Lu's, with 4f in the valence, are 0.15 and 0.2 too weak on that scale. The steps are smaller in alloys. The energy above the hull mostly cancels these steps. A frozen 4f shell overstates the lanthanides' contraction. In our r²SCAN tests against measured cells, insulators' volumes were typically 2% too large with Pr or Nd and 1 to 2% too small with Dy to Tm, against 0.5% too large with Y, La or Lu.", "The gap in r²SCAN is usually too narrow, but the 4f levels that are left out, above all Pr's and Tb's, can really lie inside a wide gap, and make the real one narrower still."], "caution": "Some of these results are doubtful; see the notes after them.", "values": {"formation_energy_eV_per_atom": -2.712, "energy_above_hull_meV_per_atom": 0, "band_gap_eV": 6.31, "gap_is_direct": true, "least_direct_gap_eV": 6.31, "density_g_per_cm3": 3.61, "volume_Å3_per_atom": 13.5, "magnetic_order_without_4f_moments": "none", "dimensions_of_bonding": 3, "is_polar": false, "nearest_neighbours_Å": {"P–O": 1.48, "Nd–O": 2.38}, "neighbours": {"Nd": "8 O at 2.38 to 2.67 Å", "P1 and P2": "4 O at 1.48 to 1.61 Å", "O1 and O3": "2 P at 1.58 to 1.61 Å (138° apart)", "O2 and O5": "1 P at 1.48 Å and 1 Nd at 2.38 to 2.39 Å", "O4": "1 P at 1.50 Å and 2 Nd at 2.46 and 2.67 Å"}, "lowest_mixture_of_other_formulas": [{"formula": "NdP5O14", "space_group": "P2_1/c", "share_of_atoms": 0.769, "formation_energy_eV_per_atom": -2.534, "structure_is_from": "the Materials Project"}, {"formula": "NdPO4", "space_group": "P2_1/c", "share_of_atoms": 0.231, "formation_energy_eV_per_atom": -3.257, "structure_is_from": "the Materials Project"}], "energy_above_that_mixture_meV_per_atom": -12}, "measured": ["Measured at an unlisted temperature: a = 8.533 Å, b = 11.172 Å and c = 7.284 Å (Hong, Acta Crystallographica B 30, 468, 1974; COD 2106693). The relaxed volume is 1.1% larger. In the measured cell, the relaxed fractional coordinates put every atom within 0.09 Å of its measured place.", "Measured: volume 13.35 Å³/atom (diffraction)."], "structure": {"cell": {"a": 8.556, "b": 11.214, "c": 7.319}, "sites": [["Nd", "4a", 0.1235, 0, 0], ["P", "4a", 0.7485, 0, 0], ["P", "8c", 0.01, 0.3254, 0.4535], ["O", "4b", 0, 0.3763, 0.25], ["O", "8c", 0.0202, 0.1957, 0.0404], ["O", "8c", 0.1384, 0.3911, 0.9564], ["O", "8c", 0.1531, 0.02, 0.6677], ["O", "8c", 0.1546, 0.3732, 0.5374]], "relaxed_in": "r²SCAN", "before_relaxation": {"source": "a measured one from the Crystallography Open Database", "space_group": "C222_1", "cell": {"a": 8.533, "b": 11.172, "c": 7.284}, "sites": [["Nd", "4a", 0.1265, 0, 0], ["P", "4a", 0.7493, 0, 0], ["P", "8c", 0.0084, 0.3243, 0.4517], ["O", "4b", 0, 0.374, 0.25], ["O", "8c", 0.021, 0.193, 0.04], ["O", "8c", 0.136, 0.392, 0.956], ["O", "8c", 0.147, 0.018, 0.676], ["O", "8c", 0.155, 0.377, 0.54]]}}, "notes_on_the_results": {"notes": ["Through its 8 O, Nd shares edges with 2 Nd and 1 P, and corners with 6 P. Through its 4 O, P1 shares an edge with 1 Nd, and corners with 2 Nd and 2 P (P–O–P 138°). Through its 4 O, P2 shares corners with 2 Nd and 2 P (P–O–P 138°).", "Learned potentials relaxed some other structures of this formula and put them higher, and DFT didn't calculate them, so one may still be lower. The nearest is in space group Cc, and is estimated to lie about 25 meV per atom higher.", "The relaxed crystal is itself among the listed phases, one from the Materials Project, and the Materials Project or the COD lists a sample in its space group.", "No moments survive from a start with parallel spins.", "The band gap is direct, at Γ. The valence bands are as high at the zone-boundary point k = (0, 0, 0.5), to within 0.01 eV. Here k is in the reciprocal axes of the conventional cell."]}, "run_times": {"relaxation_and_ground_state": ["The learned potential PET-OMat, first guess at the structure, which DFT may not use (26 atoms): 9 s on 4 vCPUs (Intel Xeon).", "Our DFT code, r²SCAN single point (26 atoms, 32 k-points, spin-polarised): 31 s on 4 vCPUs (AMD EPYC).", "Our DFT code, r²SCAN single point (26 atoms, 128 k-points): 15 s on 16 vCPUs (AMD EPYC).", "Our DFT code, r²SCAN relaxation (26 atoms, 32 k-points, 7 steps): 15 s on 16 vCPUs (AMD EPYC).", "Our DFT code, r²SCAN single point with band energies (26 atoms, 32 k-points, bands at 56 k-points): 15 s on 16 vCPUs (AMD EPYC).", "Our DFT code, r²SCAN single point with band energies (26 atoms, 32 k-points, bands at 15 k-points): 24 s on 4 vCPUs (AMD EPYC).", "Together these used 16 vCPU-minutes."]}}